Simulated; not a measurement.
{"formula": "Li2TiSiO5", "space_group": "P4/nmm", "property": "band gap", "method": {"name": "HSE06, without phonons or spin–orbit coupling, but for the values that name the coupling", "program": "dft"}, "values": {"band_gap_eV": 5.25, "gap_type": "indirect", "valence_top_at": "Γ", "conduction_bottom_at": "M", "least_direct_gap_eV": 5.59, "least_direct_gap_at": "Γ", "band_gap_with_spin_orbit_eV": 5.25}, "structure": {"origin_choice": 2, "cell": {"a": 6.426, "c": 4.394}, "sites": [["Li", "4d", 0, 0, 0], ["Ti", "2c", 0.25, 0.25, 0.4035], ["Si", "2b", 0.75, 0.25, 0.5], ["O", "2c", 0.25, 0.25, 0.792], ["O", "8i", 0.25, 0.5449, 0.2824]], "relaxed_in": "r²SCAN", "starting_structure": "a calculated one from the Materials Project"}, "ground_state": {"method": "r²SCAN", "program": "dft", "energy_above_hull_meV_per_atom": 0, "band_gap_eV": 3.84, "magnetic_order": "none"}, "notes_on_the_results": {"notes": ["Spin–orbit coupling doesn't change the gap in r²SCAN on this structure, and so is taken not to change HSE06's."], "on_the_method": {"known_error": "In our tests on 35 oxides of early transition metals to which it gave over 4 eV, HSE06's gap was always wider than the measured one, mostly an edge of absorption, by 1.0 eV on average."}}, "run_times": {"this_property": ["HSE06 single point with band energies (18 atoms, 45 k-points, bands at 7 k-points): 16 s on 16 vCPUs (AMD EPYC).", "r²SCAN+SOC single point with band energies (18 atoms, 48 k-points, with a search for the band edges over many further k-points): 8 s on 16 vCPUs (AMD EPYC).", "Together these used 6.4 vCPU-minutes.", "Of these, the runs added for a study of the band edges with spin–orbit coupling (methods run: r²SCAN+SOC) used 2.1 vCPU-minutes.", "A calculation may also rest on runs that weren't added for it."]}}